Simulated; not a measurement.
{"material": "amorphous Hf₅₀W₂₇La₂₃ oxide", "nominal_atomic_percent": {"Hf": 15.85, "La": 7.29, "O": 68.3, "W": 8.56}, "how_its_cells_were_made": "The learned potential PET-MAD-S 1.6 cooled 6 melts of about 101 atoms (starting temperature 4200 to 4500 K) at 93 to 99 K/ps, with its pressure corrected to DFT's, to 45% of their starting temperature, and then to 300 K in a few ps. VASP, in r²SCAN+rVV10 without spin, then relaxed each glass's atoms and volume at 0 K. Springs kept the hot anions from pairing. So fast a quench leaves more disorder than a real glass has, and the composition may really crystallise or unmix.", "cell": "Number 6 of 6. One cell's values scatter about the glass's.", "atoms_in_the_cell": {"Hf": 16, "La": 8, "O": 71, "W": 9}, "structure": {"method": "A learned potential's quench, last relaxed in r²SCAN+rVV10 by our DFT code.", "cubic_cell_side_angstrom": 11.45, "positions_angstrom": {"Hf": [[6.83, 0.15, 6.7], [6.64, 5.52, 7.41], [6.56, 7.93, 1.48], [11.42, 10.21, 3.02], [10.3, 4.17, 1.44], [9.85, 0.31, 5.37], [10.45, 5.38, 7.86], [7.67, 2.22, 3.33], [4.04, 10.05, 2.53], [0.55, 6.25, 10.37], [8.29, 8.02, 6.46], [3.34, 10.0, 6.3], [0.56, 2.33, 4.01], [9.06, 3.22, 6.16], [7.53, 10.23, 3.58], [8.79, 11.1, 0.72]], "La": [[0.53, 6.15, 4.56], [4.98, 7.47, 4.72], [0.34, 10.27, 10.6], [4.01, 1.61, 8.07], [8.05, 2.42, 9.26], [8.09, 5.68, 3.6], [4.13, 5.54, 1.58], [4.78, 8.01, 9.54]], "O": [[3.09, 6.13, 4.45], [2.96, 7.79, 0.53], [10.1, 8.2, 5.64], [3.46, 9.56, 4.4], [5.7, 2.07, 2.78], [2.63, 6.66, 9.74], [5.07, 5.01, 5.85], [4.04, 3.83, 3.49], [10.28, 4.78, 5.77], [0.24, 4.9, 0.2], [1.9, 9.77, 1.96], [1.55, 2.3, 8.35], [6.97, 8.71, 10.66], [6.14, 4.08, 0.51], [5.65, 10.7, 3.37], [4.78, 9.84, 0.42], [1.41, 9.04, 6.03], [9.65, 10.27, 3.96], [7.4, 10.7, 8.59], [7.6, 9.69, 1.5], [2.5, 1.7, 3.42], [10.39, 5.51, 2.85], [11.34, 1.8, 6.23], [9.84, 3.51, 8.11], [10.9, 10.64, 6.74], [3.51, 2.8, 6.06], [10.3, 6.42, 9.57], [3.87, 0.47, 1.5], [6.24, 1.54, 7.99], [11.09, 0.51, 9.11], [9.77, 2.13, 4.41], [6.93, 5.26, 9.51], [0.35, 0.26, 4.22], [4.18, 10.4, 9.29], [1.76, 6.25, 2.24], [6.98, 8.0, 8.21], [9.43, 8.76, 8.07], [8.0, 6.49, 1.07], [0.22, 6.89, 7.02], [4.23, 8.49, 6.99], [7.62, 0.59, 4.83], [7.31, 8.18, 3.46], [7.0, 6.67, 5.69], [5.64, 6.64, 0.04], [4.95, 1.25, 10.51], [8.27, 0.52, 2.41], [11.38, 2.74, 2.23], [8.76, 1.21, 6.93], [7.36, 3.77, 7.26], [4.72, 8.19, 2.4], [7.43, 9.74, 5.83], [0.57, 8.92, 8.72], [9.35, 9.82, 10.5], [4.67, 6.01, 8.24], [7.64, 3.64, 4.75], [0.29, 7.93, 0.24], [2.54, 5.21, 6.75], [10.74, 10.79, 1.26], [3.57, 3.79, 9.19], [8.81, 4.29, 11.18], [8.46, 3.63, 2.22], [1.0, 5.0, 8.8], [3.49, 3.17, 1.04], [8.45, 1.09, 10.99], [2.29, 0.09, 10.81], [1.52, 3.96, 4.62], [5.93, 6.03, 2.79], [4.83, 11.36, 6.43], [0.35, 8.24, 3.15], [8.65, 6.17, 7.44], [2.1, 11.38, 7.39]], "W": [[3.51, 4.37, 5.17], [8.06, 9.21, 9.3], [7.24, 5.24, 11.29], [11.4, 8.75, 7.01], [2.93, 5.26, 8.51], [0.63, 0.98, 7.7], [4.06, 11.24, 10.9], [3.92, 2.13, 2.37], [1.53, 7.89, 1.58]]}}, "density": {"method": "The volume that VASP's r²SCAN+rVV10 gave after the learned potential's quench.", "known_error": "It was 4% from the measured density (root mean square) in 45 oxide glasses and dense films.", "g_per_cm3": 7.47}, "thermal_conductivity": {"method": "Calculated by the harmonic theory of Allen and Feldman, in r²SCAN+rVV10 without spin, by our plane-wave PAW DFT code. That relaxed the cell's atoms again at its volume, to 0.003 eV/Å, and found its force constants by perturbation theory, at 500 eV and Γ. They were interpolated to 4×4×4 wavevectors, with the long-ranged forces of the Born charges. A mode's diffusivity sums its couplings to the others by the heat flux, and we gave that sum's delta function a Gaussian's standard deviation of 0.98 meV, which is four spacings of the lower half of the modes. The modes have Bose–Einstein statistics, and the structure is frozen at every temperature. Anharmonicity, the long free paths of sound waves, any electrons' heat and a film's interfaces are left out.", "known_error": "It usually reads low, and it failed its check on films. For about 55 bulk oxide glasses at room temperature, it gave a median 0.8 of the measured value, and 0.65 to 1.1 for eight in ten. About a quarter of those were measured as diffusivities, which we multiplied by our own heat capacities. For 19 oxide and nitride films the median was 0.8 too, but that range was 0.5 to 1.6, and it predicted the changes between one laboratory's films no better than assuming none. In–Zn and In–Ga–Zn oxides read 0.45 to 0.75, and no oxide of Hf or Zr could be checked. Other temperatures are nearly unchecked, and the cold values can be much lower still, as Si₃N₄'s was at 100 K.", "at_300_k_w_per_m_k": 0.636, "along_x_y_and_z_at_300_k_w_per_m_k": [0.6, 0.626, 0.681], "by_temperature_w_per_m_k": {"100 K": 0.354, "150 K": 0.46, "200 K": 0.538, "250 K": 0.594, "300 K": 0.636, "400 K": 0.69, "500 K": 0.721, "600 K": 0.74}}, "dielectric_response": {"method": "Perturbation theory in r²SCAN+rVV10 by our DFT code, on a shifted 2×2×2 mesh, with the ions' part from the harmonic modes at Γ. One soft mode can dominate that part in a cell.", "known_error": "These weren't themselves checked against measurements. In 356 oxide cells both constants were a median 2% above those of a method in VASP, whose static constant erred by about 25% against measured oxides. That one was 1.6 to 1.8 times too high for five of nine films with much La or Zr, and only 0.4 to 0.6 of the four highest measured constants, those of Nb₂O₅, SrTa₂O₆, LaLuO₃ and a bismuth borate.", "electronic_dielectric_constant": 4.05, "static_dielectric_constant": 19.1, "mean_born_charges_e": {"Hf": 4.93, "La": 4.33, "O": -2.3, "W": 5.56}}, "run_times": ["r²SCAN+rVV10 relaxation, perturbation theory with a field and Allen–Feldman sums in our DFT code (104 atoms): 826 s on 16 vCPUs (AMD EPYC)."]}